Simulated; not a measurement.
{"formula": "C9H8MgN2O6", "space_group": "Cc", "property": "Bader charges", "method": {"name": "r²SCAN+rVV10, with Bader's analysis of the density", "program": "our DFT code", "known_error": "In our tests on over 100 crystals, our DFT code's and VASP's mean charges of an element differed by 0.01 e in the median, and by about 0.3 e at most, in perchlorates, where our DFT code's match a calculation with all the electrons."}, "notes": ["Sites are numbered by element in the order of the structure's list, and are given only where an element's atoms differ by 0.05 e or more.", "A Bader charge is not an oxidation state: in a salt it's usually smaller, and in an alloy it also counts how the atoms share the space.", "Our own script averages the atoms' charges, and gives any maximum of the density on a bond between two like atoms of a non-metal or metalloid to those atoms.", "The remaining notes are on the crystal's structure and ground state.", "The gap in r²SCAN+rVV10 is typically 20 to 30% too narrow, by our tests."], "values": {"mean_charges_e": {"N": -1.35, "H": 0.43, "Mg": 1.78, "C": 0.6, "O": -1.31}, "charges_of_unlike_sites_e": {"H1": 0.13, "H2": 0.51, "H3": 0.64, "H4": 0.63, "H5": 0.63, "H6": 0.65, "H7": 0.08, "H8": 0.15, "C1": 0.01, "C2": -0.03, "C3": 0.45, "C4": -0.01, "C5": 1.71, "C6": 0.38, "C7": 0.02, "C8": 1.74, "C9": 1.12, "O1": -1.3, "O2": -1.32, "O3": -1.28, "O4": -1.33, "O5": -1.33, "O6": -1.32}, "mean_basin_volumes_Å3": {"N": 14.6, "H": 3.6, "Mg": 4.7, "C": 8.5, "O": 16.9}}, "structure": {"cell": {"a": 7.484, "b": 18.715, "c": 7.069, "beta": 97.98}, "sites": [["N", "4a", 0, 0.0646, 0], ["N", "4a", 0.2307, 0.3833, 0.4412], ["H", "4a", 0.0196, 0.0915, 0.5027], ["H", "4a", 0.1366, 0.0635, 0.0307], ["H", "4a", 0.1845, 0.1908, 0.3384], ["H", "4a", 0.2376, 0.2587, 0.2285], ["H", "4a", 0.2458, 0.2007, 0.7341], ["H", "4a", 0.3341, 0.1384, 0.6277], ["H", "4a", 0.4224, 0.0311, 0.8463], ["H", "4a", 0.4727, 0.3223, 0.5066], ["Mg", "4a", 0.0179, 0.3077, 0.4787], ["C", "4a", 0.0521, 0.5046, 0.8759], ["C", "4a", 0.0678, 0.4312, 0.86], ["C", "4a", 0.2087, 0.4562, 0.4254], ["C", "4a", 0.2354, 0.3961, 0.9069], ["C", "4a", 0.2509, 0.3166, 0.8896], ["C", "4a", 0.377, 0.4906, 0.4653], ["C", "4a", 0.3919, 0.4354, 0.9657], ["C", "4a", 0.3944, 0.106, 0.2915], ["C", "4a", 0.4064, 0.3735, 0.4839], ["O", "4a", 0.1583, 0.2419, 0.317], ["O", "4a", 0.1522, 0.285, 0.7545], ["O", "4a", 0.2794, 0.1105, 0.4049], ["O", "4a", 0.3335, 0.1613, 0.7525], ["O", "4a", 0.3631, 0.1263, 0.1203], ["O", "4a", 0.3635, 0.2842, 1.0098]], "relaxed_in": "r²SCAN+rVV10", "starting_structure": "a measured one from the Crystallography Open Database"}, "ground_state": {"method": "r²SCAN+rVV10", "program": "our DFT code", "energy_above_hull_meV_per_atom": 147, "magnetic_order": "none"}, "run_times": {"this_property": ["Our DFT code, r²SCAN+rVV10 single point with Bader charges (52 atoms, 90 k-points): 57 s on 16 vCPUs (AMD EPYC)."]}}